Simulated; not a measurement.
{"formula": "Cu2ZnSnS4", "space_group": "Pmn2_1", "property": "point defect", "of": {"defect": "Fe on Sn's site"}, "method": {"name": "r²SCAN supercell at one k-point, searched from several starting structures in PBEsol, corrected for its size, and set against HSE06's band edges", "program": "VASP 6.6.1, with our DFT code for the band edges and the permittivity, and pydefect 0.10.1 for the correction", "known_error": "Twenty-nine levels of Ti to Cu, nearly all in tetrahedral semiconductors, were 0.2 eV from measured ones on average, but both in gaps of over 3.5 eV were 0.8 too high; formation energies were 0.5 eV off for Schottky and Frenkel pairs, nearly all in halides, and a like calculation of neutral oxygen vacancies was 0.8 eV off."}, "notes": ["Charges from +2 to −4 were calculated, in a supercell of 64 atoms whose images lie 11.9 Å apart. There, at one mean-value k-point, away from Γ, VASP relaxed 32 defect structures with PBEsol, and then, with r²SCAN, the best at each charge that the defect held. A relaxation stops, often at its first step in the second functional, once it is predicted to gain under 4 meV more in the first or 8 meV in the second, and that gain is counted. One that runs out of steps may have up to 50 meV left. The size correction (after Kumagai and Oba) uses a static permittivity of 9.9 to 11.2 by axis, from our DFT code's perturbation theory with r²SCAN. That functional gives this crystal a direct gap of only 0.39 eV, so the permittivity is a rough one, from a coarse k-mesh that avoids the points of high symmetry.", "Where Fe has a partly filled d or f shell, its levels are less sure, since r²SCAN misplaces such a shell.", "Only the nearest neighbours are listed, so longer bonds may be left out.", "The remaining notes are on the crystal's structure and ground state.", "A real form can lie above another if it is made at high pressure or temperature. DFT can also misrank two forms, as r²SCAN puts rutile above anatase, and hcp Co above bcc.", "r²SCAN puts Cu's and Ag's filled d levels too high, so such a compound's gap is typically 0.6 to 1.1 eV too narrow, and can close."], "caution": "Some of these results are doubtful; see the notes after them.", "values": {"host_band_gap_eV": 1.22, "stable_charges": [0, -1], "transition_levels": [{"charges": "0/-1", "above_valence_band_eV": 0.1, "below_conduction_band_eV": 1.12}], "formation_energy_with_fermi_level_at_valence_band_top_eV": {"0": 1.06, "-1": 1.16, "-2": 2.96}, "formation_energy_with_fermi_level_in_mid_gap_eV": 0.55, "growth_for_these_energies": {"favours_the_defect": "most", "chemical_potentials_from_elements_at_0_K_eV": {"Fe": -0.82, "Sn": -0.47}, "in_equilibrium_with": ["the phases into which the crystal would decompose, in its place", "solid ZnS from the Materials Project", "solid Cu₃SnS₄ from Alexandria", "solid CuFeS₂ from the Materials Project"]}, "unpaired_electrons": {"0": 4, "-1": 5}}, "structure": {"cell": {"a": 7.607, "b": 6.615, "c": 6.304}, "sites": [["Cu", "4b", 0.2508, 0.1683, 0], ["Zn", "2a", 0, 0.3341, 0.4953], ["Sn", "2a", 0, 0.664, 0.9957], ["S", "2a", 0, 0.3177, 0.867], ["S", "2a", 0, 0.671, 0.383], ["S", "4b", 0.2432, 0.1554, 0.3628]], "relaxed_in": "r²SCAN", "starting_structure": "a calculated one from the Materials Project"}, "ground_state": {"method": "r²SCAN", "program": "our DFT code", "energy_above_hull_meV_per_atom": 10, "magnetic_order": "none"}, "notes_on_the_results": {"notes": ["Aligned by the mean electrostatic potential, HSE06's valence-band top lies 0.68 eV below r²SCAN's, and its conduction-band bottom 0.13 eV above r²SCAN's, whose gap is 0.41 eV with the supercell's settings. These values leave out spin–orbit coupling, which hardly changes the ground state's gap. Unless it is said below, a deep level stays put while those edges move, so its depth changes by that edge's shift.", "At a charge of 0 the hole has a wide orbital made of the band's own states, so that hole's energy is counted from the valence-band top, and moves with it from r²SCAN to HSE06.", "At a charge of −1, with five unpaired electrons and 79% of the atoms' spin on one Fe, it has 4 S at 2.31 Å, where Sn had 4 S at 2.44 Å. At a charge of 0, with four unpaired electrons and 83% of the atoms' spin on one Fe, it has 4 S at 2.30 Å, where Sn had 4 S at 2.44 Å.", "These energies put the crystal 10 meV per atom above its competing phases of other formulas, which is within the functional's error, so it is taken as level with them, which narrows the chemical potentials' range or fixes them.", "These numbers aren't settled, and are only for information. With the Fermi level at the valence-band top, the formation energy came out at 2.54 eV at a charge of +1.", "With the Fermi level at the valence-band top, the formation energy is 2.41 eV at a charge of +2. By these runs that charge is never stable, and in a larger cell the defect may not keep it.", "With the Fermi level less than 0.06 eV below the conduction-band bottom its energy is below zero, so it would form until it had pushed the Fermi level back.", "The remaining notes are on the crystal's structure and ground state.", "Another structure of this formula, a measured one (COD 4328658) in space group I-4, lies 8 meV per atom below the crystal."]}, "run_times": {"this_property": ["Our DFT code, r²SCAN single point (16 atoms, 36 k-points): 27 s on 4 vCPUs (Intel Xeon).", "Our DFT code, HSE06 single point (16 atoms, 54 k-points): 2.9 min on 16 vCPUs (AMD EPYC).", "Our DFT code, r²SCAN single point with band energies (16 atoms, 64 k-points, bands at 4 k-points): 48 s on 4 vCPUs (Intel Xeon).", "Our DFT code, r²SCAN DFPT permittivity and Born charges with their ground state (16 atoms, 36 k-points): 5.3 min on 16 vCPUs (AMD EPYC).", "Our DFT code, r²SCAN DFPT Γ-point phonons with their ground state (16 atoms, 36 k-points): 75 min on 16 vCPUs (AMD EPYC).", "pydefect, finite-size charge corrections, 32 runs: 2 to 4 s each on 4 vCPUs, summing to 78 s.", "Its runs, timed or not, include those on the perfect crystal, and any on an element, but not those behind its hull of competing phases."]}}